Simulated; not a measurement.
{"material": "amorphous SiO₂/largely crystalline HfO₂ with an oxide layer of 50% La and 50% Zr", "family": "dipole layers between amorphous silica and largely crystalline hafnia", "design": {"dopant": "Zr", "codopant": "La", "share": 50}, "added_cations_1e14_per_cm2": {"La": 3.63, "Zr": 3.63}, "method": "Learned potentials made this structure. NEP89 quenched the two films, and PET-MAD relaxed them, and then, with every mass set to 25 u, melted the middle of the stack at 5000 K, held it at 3200 K for 4.5 ps, cooled it to 1400 K in 9 ps and then to 100 K, and relaxed it. r²SCAN at 500 eV (PAW, Γ point, dipole correction) then relaxed it for up to 12 steps, towards 0.12 eV/Å. Atoms tagged 0 stayed where the potentials put them, and those tagged 2 moved as one body. The undoped stacks' and crystalline oxides' values were calculated beforehand in the DFT code, with the same PAW files. A threshold shift is the vacuum step of a blank, which is the same stack with a layer of HfO₂, less this stack's.", "check_against_measurements": "This method missed its check: for six elements, differences between mean shifts were 0.32 V off, where 0.25 was allowed and predicting no change gives 0.44. That supports a large change's direction, and not its size. The other quantities are unchecked. No measured shift was compared for Zr.", "limits": "There is no silicon channel, gate metal or fixed charge, and the layer was put at the interface by hand. The potentials have no explicit long-range electrostatics. PET-MAD's energies favour large dipoles more than r²SCAN's do, so it probably exaggerates differences between layers. The slab's free faces can set its gap. The melt's height is fixed by an assumed volume for each oxide, which the added thickness mostly repeats.", "note": "This is one small glass. Its step scatters from glass to glass by 0.6 to 1.2 V, depending on the layer, so only the mean of many is a prediction. A state's shares are as the DFT code divides it among the atoms, and another division would give other shares.", "zero_of_the_shifts": "The blank only adds HfO₂ to HfO₂, which should shift nothing, yet its vacuum step lies 0.26 ± 0.05 V from that of the stack with no layer, for an unknown cause. So the zero of these shifts is unsure by about that much, and those from the blank were mostly more negative than the measured ones.", "threshold_shift_of_all_cells_V": {"mean": -0.437, "standard_error": 0.067, "cells": 128, "mean_from_the_stack_with_no_layer": -0.173}, "r2SCAN": {"vacuum_step_hafnia_less_silica_eV": 0.51, "slab_gap_eV": 2.979, "highest_filled_state_shares": {"O": 0.93, "Si": 0.0, "Hf": 0.02, "Zr": 0.02, "La": 0.02}, "lowest_empty_state_shares": {"O": 0.12, "Si": 0.03, "Hf": 0.0, "Zr": 0.0, "La": 0.84}, "threshold_shift_V": -1.799, "largest_force_left_eV_per_angstrom": 0.769, "dopants": {"La": {"effective_coordination_number": 4.49, "oxygen_bond_angstrom": 2.374, "share_of_its_oxygens_on_Si": 0.5, "share_of_its_oxygens_on_Hf": 0.33}, "Zr": {"effective_coordination_number": 5.1, "oxygen_bond_angstrom": 2.098, "share_of_its_oxygens_on_Si": 0.16, "share_of_its_oxygens_on_Hf": 0.68}}, "Si_O_Si_bridges": 44, "oxygens_on_one_Si": 8, "O_O_bonds": 0}, "structure_from_the_learned_potentials": {"cell_angstrom": [10.5, 10.5, 29.0], "elements": "O O O Si O Si Si Si Si O O O Si O O Si O O Si O Si O O Si O Si O Si O Si O O O O O Si O O Si O Si O O O O O O Si O O O O O O O Si O Si Si Si Si O Si O O O O O Si O O O O Hf O Hf Hf O O O O O O O O O Hf Hf O O O Hf O Hf O O O O Hf O Hf O O O Hf O Hf Hf O O O O Hf Hf Hf O Hf Hf O Hf O O O Hf Hf Hf O O O Hf O Hf O O O O O O O O Hf O O O O O O O Zr O O O O Zr La O La O O La La O Zr Zr O O", "tags": "1010011110010111110000110000100011111101010100100001000111101011010101002212212212222111212111222221221121112122122111121111221212211121211112221111111111111111111111", "positions_angstrom": [[2.686, 5.375, 10.278], [8.64, 5.703, 7.4], [2.381, 9.826, 8.976], [5.654, 4.928, 6.591], [6.681, 10.021, 8.7], [6.082, 1.006, 8.987], [7.997, 4.685, 13.984], [2.636, 6.521, 11.516], [1.632, 4.819, 9.178], [6.353, 4.644, 8.037], [8.553, 8.902, 7.282], [0.136, 1.832, 11.872], [1.719, 0.686, 8.382], [5.326, 0.979, 15.679], [2.569, 8.697, 14.124], [8.809, 9.376, 11.026], [5.13, 0.608, 10.264], [2.686, 2.483, 11.913], [2.967, 1.622, 5.812], [2.766, 3.223, 5.501], [8.082, 9.222, 8.78], [2.188, 3.916, 7.87], [8.079, 8.213, 10.059], [1.358, 2.471, 11.044], [8.873, 7.211, 5.253], [7.969, 4.474, 8.247], [9.904, 9.843, 5.241], [2.728, 4.519, 6.455], [6.419, 6.42, 10.871], [0.227, 0.651, 5.782], [0.451, 7.987, 6.623], [4.494, 1.259, 5.319], [5.987, 3.838, 11.608], [9.247, 10.182, 9.557], [8.118, 4.523, 9.86], [2.953, 8.332, 9.25], [1.364, 1.544, 9.671], [5.894, 1.297, 12.655], [8.563, 2.838, 5.859], [1.683, 2.525, 14.442], [8.208, 5.837, 5.83], [7.095, 2.041, 9.63], [2.876, 1.287, 7.406], [4.332, 3.121, 13.725], [8.455, 3.114, 7.473], [5.592, 3.574, 5.725], [1.962, 6.174, 12.912], [9.53, 8.482, 6.069], [0.432, 0.506, 7.398], [6.58, 5.996, 5.782], [1.726, 0.815, 5.12], [2.128, 7.804, 10.57], [4.114, 5.325, 6.716], [0.811, 6.047, 8.409], [7.326, 1.817, 5.444], [5.273, 7.612, 11.04], [5.703, 9.014, 11.806], [2.97, 2.207, 13.572], [6.026, 0.1, 11.555], [1.43, 6.865, 7.157], [5.746, 2.915, 12.956], [1.761, 5.754, 6.006], [7.1, 4.98, 11.179], [0.76, 3.814, 10.181], [8.563, 4.352, 5.174], [9.291, 4.158, 14.708], [5.712, 1.647, 7.558], [4.542, 8.096, 9.637], [5.797, 2.002, 5.987], [9.876, 9.052, 12.091], [2.737, 7.598, 7.787], [9.898, 2.016, 5.478], [8.165, 3.082, 22.066], [9.639, 10.08, 23.451], [5.564, 8.709, 15.184], [9.641, 3.081, 23.451], [1.802, 8.33, 22.348], [7.768, 1.737, 16.514], [0.435, 4.829, 23.819], [2.915, 6.58, 22.063], [6.813, 4.716, 16.624], [5.636, 6.582, 21.869], [8.494, 1.332, 23.88], [3.242, 4.831, 23.877], [8.163, 6.584, 22.067], [1.372, 6.707, 18.313], [5.272, 3.078, 19.797], [2.751, 8.374, 18.458], [0.434, 8.331, 23.822], [2.144, 5.275, 16.211], [5.634, 10.081, 21.87], [5.412, 10.072, 19.697], [3.899, 6.597, 18.189], [0.029, 6.555, 19.777], [0.388, 3.08, 21.863], [5.683, 1.33, 23.826], [2.917, 3.081, 22.063], [8.494, 8.333, 23.88], [4.388, 3.08, 23.453], [6.794, 1.24, 20.243], [7.052, 1.332, 22.355], [3.241, 1.332, 23.876], [6.707, 2.948, 18.415], [4.596, 6.197, 15.133], [7.053, 4.832, 22.353], [1.528, 8.414, 20.212], [8.038, 8.345, 18.476], [0.151, 10.075, 19.729], [0.386, 10.08, 21.864], [9.45, 4.78, 20.034], [0.386, 6.581, 21.864], [8.495, 4.833, 23.879], [7.95, 4.831, 18.497], [7.05, 8.332, 22.356], [1.804, 4.829, 22.348], [3.998, 10.164, 17.974], [5.267, 6.568, 19.723], [2.801, 1.317, 18.555], [1.512, 2.958, 18.094], [4.386, 10.08, 23.454], [9.514, 8.35, 19.946], [9.071, 6.505, 18.265], [6.722, 4.882, 20.151], [6.348, 6.713, 15.961], [1.803, 1.331, 22.347], [9.639, 6.581, 23.451], [9.565, 1.365, 19.986], [5.683, 4.83, 23.824], [1.492, 4.806, 20.089], [4.386, 6.579, 23.454], [5.638, 3.08, 21.869], [8.078, 1.296, 18.602], [7.404, 6.109, 14.403], [9.226, 10.116, 18.151], [3.241, 8.331, 23.875], [4.243, 8.387, 19.903], [0.434, 1.332, 23.819], [1.513, 10.195, 18.226], [6.769, 8.359, 20.175], [1.58, 1.376, 20.212], [0.167, 3.131, 19.727], [2.914, 10.081, 22.064], [8.163, 10.082, 22.067], [5.682, 8.331, 23.828], [8.216, 4.843, 12.335], [4.178, 4.727, 19.75], [4.226, 1.322, 19.995], [4.178, 6.855, 11.926], [3.957, 9.74, 15.404], [9.858, 0.443, 14.909], [6.831, 3.411, 14.084], [7.694, 0.012, 11.503], [4.237, 2.796, 17.78], [2.758, 6.681, 14.895], [9.16, 2.068, 10.131], [2.902, 8.264, 16.438], [7.531, 10.187, 15.461], [6.536, 6.728, 18.161], [7.81, 8.169, 16.428], [0.897, 10.223, 13.489], [10.333, 2.589, 15.86], [6.745, 10.134, 18.182], [2.58, 5.03, 18.161], [5.962, 2.74, 16.452], [3.254, 0.63, 13.823], [9.259, 3.161, 18.131]]}, "structure_after_r2SCAN": {"cell_angstrom": [10.5, 10.5, 29.0], "elements": "O O O Si O Si Si Si Si O O O Si O O Si O O Si O Si O O Si O Si O Si O Si O O O O O Si O O Si O Si O O O O O O Si O O O O O O O Si O Si Si Si Si O Si O O O O O Si O O O O Hf O Hf Hf O O O O O O O O O Hf Hf O O O Hf O Hf O O O O Hf O Hf O O O Hf O Hf Hf O O O O Hf Hf Hf O Hf Hf O Hf O O O Hf Hf Hf O O O Hf O Hf O O O O O O O O Hf O O O O O O O Zr O O O O Zr La O La O O La La O Zr Zr O O", "tags": "1010011110010111110000110000100011111101010100100001000111101011010101002212212212222111212111222221221121112122122111121111221212211121211112221111111111111111111111", "positions_angstrom": [[2.68, 5.35, 10.221], [8.64, 5.703, 7.4], [2.359, 9.825, 8.968], [5.654, 4.928, 6.591], [6.681, 10.021, 8.7], [6.103, 1.007, 8.967], [7.937, 4.826, 13.882], [2.586, 6.505, 11.433], [1.596, 4.805, 9.157], [6.353, 4.644, 8.037], [8.553, 8.902, 7.282], [0.303, 1.795, 11.904], [1.719, 0.686, 8.382], [5.239, 1.162, 15.412], [2.679, 8.763, 13.749], [8.799, 9.424, 11.0], [5.112, 0.647, 10.225], [2.715, 2.702, 11.826], [2.967, 1.622, 5.812], [2.766, 3.223, 5.501], [8.082, 9.222, 8.78], [2.188, 3.916, 7.87], [8.124, 8.217, 10.052], [1.398, 2.509, 10.965], [8.873, 7.211, 5.253], [7.969, 4.474, 8.247], [9.904, 9.843, 5.241], [2.728, 4.519, 6.455], [6.41, 6.524, 10.868], [0.227, 0.651, 5.782], [0.451, 7.987, 6.623], [4.494, 1.259, 5.319], [5.934, 3.931, 11.481], [9.15, 10.301, 9.593], [8.094, 4.605, 9.844], [2.938, 8.344, 9.23], [1.461, 1.577, 9.654], [5.93, 1.431, 12.536], [8.563, 2.838, 5.859], [1.751, 2.519, 14.42], [8.208, 5.837, 5.83], [7.149, 2.018, 9.586], [2.876, 1.287, 7.406], [4.321, 3.229, 13.658], [8.455, 3.114, 7.473], [5.592, 3.574, 5.725], [1.846, 6.166, 12.785], [9.53, 8.482, 6.069], [0.432, 0.506, 7.398], [6.58, 5.996, 5.782], [1.726, 0.815, 5.12], [2.087, 7.784, 10.503], [4.114, 5.325, 6.716], [0.811, 6.047, 8.409], [7.326, 1.817, 5.444], [5.207, 7.655, 11.041], [5.59, 9.065, 11.808], [2.973, 2.293, 13.446], [5.956, 0.132, 11.536], [1.43, 6.865, 7.157], [5.696, 3.034, 12.837], [1.761, 5.754, 6.006], [7.067, 5.079, 11.121], [0.69, 3.823, 10.159], [8.563, 4.352, 5.174], [9.259, 4.384, 14.596], [5.712, 1.647, 7.558], [4.523, 8.135, 9.622], [5.797, 2.002, 5.987], [9.854, 9.098, 12.077], [2.737, 7.598, 7.787], [9.898, 2.016, 5.478], [7.996, 3.302, 21.685], [9.47, 10.301, 23.07], [5.516, 8.862, 14.937], [9.472, 3.301, 23.07], [1.633, 8.551, 21.966], [7.664, 1.949, 16.189], [0.266, 5.049, 23.437], [2.746, 6.801, 21.682], [6.846, 4.914, 16.234], [5.467, 6.803, 21.488], [8.325, 1.552, 23.498], [3.074, 5.051, 23.496], [7.994, 6.804, 21.686], [1.232, 6.906, 17.953], [5.121, 3.286, 19.426], [2.584, 8.56, 18.101], [0.265, 8.552, 23.44], [2.036, 5.401, 15.917], [5.466, 10.301, 21.489], [5.266, 10.276, 19.318], [3.754, 6.819, 17.835], [-0.117, 6.766, 19.405], [0.219, 3.3, 21.482], [5.514, 1.551, 23.445], [2.748, 3.301, 21.681], [8.325, 8.553, 23.498], [4.22, 3.3, 23.072], [6.62, 1.46, 19.861], [6.883, 1.552, 21.974], [3.072, 1.552, 23.495], [6.566, 3.171, 18.053], [4.552, 6.339, 14.944], [6.885, 5.052, 21.972], [1.365, 8.64, 19.828], [7.91, 8.55, 18.122], [0.005, 10.296, 19.351], [0.217, 10.3, 21.483], [9.31, 4.985, 19.681], [0.217, 6.802, 21.483], [8.326, 5.054, 23.497], [7.837, 5.026, 18.154], [6.881, 8.553, 21.975], [1.635, 5.05, 21.966], [3.866, 10.359, 17.531], [5.127, 6.794, 19.354], [2.661, 1.527, 18.169], [1.366, 3.149, 17.739], [4.217, 10.301, 23.073], [9.364, 8.574, 19.571], [8.935, 6.706, 17.917], [6.57, 5.103, 19.77], [6.318, 6.906, 15.63], [1.634, 1.552, 21.966], [9.47, 6.802, 23.069], [9.408, 1.568, 19.641], [5.514, 5.05, 23.442], [1.343, 5.011, 19.724], [4.218, 6.8, 23.072], [5.469, 3.3, 21.488], [7.931, 1.504, 18.265], [7.29, 6.282, 13.982], [9.09, 10.343, 17.764], [3.072, 8.551, 23.494], [4.084, 8.619, 19.528], [0.265, 1.552, 23.437], [1.369, 10.422, 17.838], [6.606, 8.556, 19.797], [1.432, 1.584, 19.825], [0.026, 3.331, 19.379], [2.745, 10.302, 21.682], [7.994, 10.302, 21.685], [5.513, 8.551, 23.447], [8.225, 4.745, 12.213], [4.039, 4.944, 19.398], [4.07, 1.515, 19.596], [4.122, 6.835, 11.873], [3.943, 9.91, 15.195], [9.758, 0.63, 14.627], [6.799, 3.522, 13.94], [7.63, -0.02, 11.58], [4.093, 3.038, 17.426], [2.717, 6.821, 14.653], [8.866, 2.364, 10.858], [2.678, 8.477, 16.083], [7.518, 10.386, 15.174], [6.402, 6.937, 17.778], [7.799, 8.343, 16.07], [0.93, 10.198, 13.418], [10.274, 2.716, 15.656], [6.62, 10.318, 17.816], [2.464, 5.214, 17.85], [5.846, 2.944, 16.109], [3.291, 0.714, 13.529], [9.125, 3.348, 17.804]]}, "run_times": ["melt and quench of 2 cells with the learned potential PET-MAD, 64 runs (166 atoms): 2,901 to 5,282 s each on 4 vCPUs (AMD EPYC, Intel Xeon).", "r²SCAN relaxation, 128 runs (166 atoms): 140 to 1,942 s each on 16 vCPUs (AMD EPYC, Intel Xeon).", "HSE06 single point, 4 runs (166 atoms): 425 to 568 s each on 16 vCPUs (AMD EPYC)."]}